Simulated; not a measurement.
{"formula": "Cs2LiIr(CN)6", "space_group": "Fm-3m", "property": "infrared spectrum", "method": {"name": "r²SCAN, from the harmonic vibrations at Γ and the Born charges", "program": "dft", "known_error": "In our tests of r²SCAN on 200 measured infrared and Raman lines of 41 crystals, half of the frequencies were within 1.6% and nine in ten within 7%, soft ones worst, but no intensity was compared with a measurement."}, "notes": ["Only a few kinds of bond are examined in naming a mode's motion, so it may also stretch others.", "The lines are at their harmonic, transverse frequencies, and a negative one is imaginary. Stability away from Γ wasn't calculated. Intensities are areas, averaged over directions and for a mole of the formula as it's written. A relative one has the largest as 100, and is null where symmetry forbids the line. Only the main shares of the kinetic energy are given.", "The values leave out spin–orbit coupling.", "The remaining notes are on the crystal's structure and ground state.", "The gap in r²SCAN is typically 20 to 30% too narrow, by our tests.", "With spin–orbit coupling a gap in r²SCAN is usually too narrow, so it needn't be nearer the real one than the gap without."], "caution": "Some of these results are doubtful; see the notes after them.", "structure": {"cell": {"a": 10.719}, "sites": [["Cs", "8c", 0.25, 0.25, 0.25], ["Li", "4a", 0, 0, 0], ["Ir", "4b", 0.5, 0.5, 0.5], ["C", "24e", 0.3127, 0, 0], ["N", "24e", 0.2043, 0, 0]], "relaxed_in": "r²SCAN", "starting_structure": "a measured one from the Crystallography Open Database"}, "values": {"infrared_active_lines": 6, "strongest_line_cm-1": null, "as_calculated_for_the_unstable_structure": {"strongest_line_cm-1": 2191, "its_intensity_km_per_mol": 1193, "total_intensity_km_per_mol": 2690, "highest_polar_longitudinal_frequency_cm-1": 2196, "lines": [{"frequency_cm-1": -49, "symmetry": "T1g", "relative_intensity": null, "raman_active": false, "kinetic_energy": "N 75%, C 25%", "motion": "shifts CN groups"}, {"frequency_cm-1": 25, "symmetry": "T1u", "relative_intensity": 12, "raman_active": false, "kinetic_energy": "Cs 57%, Ir 22%"}, {"frequency_cm-1": 28, "symmetry": "T2g", "relative_intensity": null, "raman_active": true, "kinetic_energy": "Cs 100%"}, {"frequency_cm-1": 131, "symmetry": "T2u", "relative_intensity": null, "raman_active": false, "kinetic_energy": "N 88%", "motion": "shifts CN groups"}, {"frequency_cm-1": 153, "symmetry": "T1u", "relative_intensity": 3, "raman_active": false, "kinetic_energy": "N 67%, Ir 24%"}, {"frequency_cm-1": 190, "symmetry": "T2g", "relative_intensity": null, "raman_active": true, "kinetic_energy": "N 86%", "motion": "shifts CN groups"}, {"frequency_cm-1": 324, "symmetry": "T1u", "relative_intensity": 77, "raman_active": false, "kinetic_energy": "Li 83%"}, {"frequency_cm-1": 333, "symmetry": "T1g", "relative_intensity": null, "raman_active": false, "kinetic_energy": "C 75%, N 25%", "motion": "turns CN groups"}, {"frequency_cm-1": 419, "symmetry": "T1u", "relative_intensity": 21, "raman_active": false, "kinetic_energy": "N 42%, C 36%", "motion": "shifts CN groups"}, {"frequency_cm-1": 471, "symmetry": "T2g", "relative_intensity": null, "raman_active": true, "kinetic_energy": "C 86%", "motion": "turns CN groups"}, {"frequency_cm-1": 472, "symmetry": "Eg", "relative_intensity": null, "raman_active": true, "kinetic_energy": "N 57%, C 43%", "motion": "shifts CN groups"}, {"frequency_cm-1": 495, "symmetry": "T2u", "relative_intensity": null, "raman_active": false, "kinetic_energy": "C 88%", "motion": "turns CN groups"}, {"frequency_cm-1": 502, "symmetry": "A1g", "relative_intensity": null, "raman_active": true, "kinetic_energy": "N 58%, C 42%", "motion": "shifts CN groups"}, {"frequency_cm-1": 537, "symmetry": "T1u", "relative_intensity": 13, "raman_active": false, "kinetic_energy": "C 81%", "motion": "turns CN groups"}, {"frequency_cm-1": 2191, "symmetry": "T1u", "relative_intensity": 100, "raman_active": false, "kinetic_energy": "C 56%, N 44%", "motion": "stretches C–N"}, {"frequency_cm-1": 2205, "symmetry": "Eg", "relative_intensity": null, "raman_active": true, "kinetic_energy": "C 57%, N 43%", "motion": "stretches C–N"}, {"frequency_cm-1": 2242, "symmetry": "A1g", "relative_intensity": null, "raman_active": true, "kinetic_energy": "C 58%, N 42%", "motion": "stretches C–N"}]}}, "ground_state": {"method": "r²SCAN", "program": "dft", "energy_above_hull_meV_per_atom": 14, "magnetic_order": "none"}, "notes_on_the_results": {"notes": ["By symmetry, the optical modes are 2A1g + 2Eg + 3T2g, seen in Raman spectra alone; 6T1u, seen in infrared spectra alone; and 2T1g + 2T2u, seen in neither.", "No line or strength counts as a value, since the structure is unstable.", "The Born charges, as means over directions and each element's atoms, are 1.27 for Cs, 1.47 for Li, −1.13 for Ir, 0.45 for C and −0.93 for N. A line's dipole needn't follow from the mean Born charges, since their principal values run from 0.19 to 0.97 for C and from −1.36 to −0.71 for N. A flat surface's strongest phonon polariton, at which the permittivity is −1, lies at 2195 cm⁻¹.", "An imaginary frequency means that in r²SCAN the crystal would distort along that vibration. Moving the atoms along the vibration at 49i cm⁻¹ would lower the space group to I4/m, R-3 or C2/m, or further, depending on how its components are combined.", "The polar mode at 25 cm⁻¹ is so soft that a small error in the forces would move it far."]}, "run_times": {"this_property": ["r²SCAN DFPT Γ-point phonons, permittivity and Born charges with their ground state (16 atoms, 3×3×3 k-mesh, further k-points of its own for the field's response): 54 s on 4 vCPUs (Intel Xeon 6975P-C)."]}}